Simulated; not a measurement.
{"reaction": "Fe(iPr-amd)3 → Fe(iPr-amd)2 + iPr-amd", "what": "Loss of iPr-amd from tris(N,N'-diisopropylacetamidinato)iron as a radical, in the gas", "ligands": {"iPr-amd": "N,N'-diisopropylacetamidinato"}, "about": "Each species is calculated as one uncharged molecule in vacuum, in its lowest form found, whatever its form in a real solid, liquid or vapour. Molecules are chosen to fill series, and some have never been made.", "series": ["Loss of iPr-amd from M(iPr-amd)3 as a radical, in the gas", "Loss of X from FeX3 as a radical, in the gas"], "method": {"program": "The DFT code, in Gaussian basis sets, with all electrons and scalar relativity (X2C).", "structures": "Shapes, conformers and spins were searched with the learned potential OrbMol-v2. The lowest few of each spin were then relaxed in PBE0-D3(BJ), which also gave the harmonic vibrations. That used x2c-TZVPPall on C and H, and the energies' basis on other atoms.", "energies": "Single points on those structures, each with a search for lower electronic states, in x2c-TZVPPall (quadruple zeta from K on) with added diffuse functions, and with no counterpoise correction. Open shells are unrestricted, and so is a singlet where that lowers it. Each species has the spin that is lowest in ωB97M-V, which is the main method. ωB97M(2) is a double hybrid. Its second-order term can fail badly for a partly filled d shell, above all in the first row.", "thermal_terms": "An ideal gas at 1 bar, of rigid rotors with PBE0-D3(BJ)'s unscaled harmonic vibrations. The entropy of modes under about 100 cm⁻¹ is damped by Grimme's formula. Only one conformer counts, so entropies and free energies of floppy molecules are rough. All the methods share these terms, and the spin–orbit shift.", "charges_and_bond_orders": "Intrinsic charges and spin populations come from the DFT code's own form of intrinsic atomic orbitals, and bond orders are Wiberg–Mayer indices in similar orbitals.", "spin_orbit_coupling": "Only degenerate radicals' first-order lowering is counted, from their PBE0 orbitals, or for a free atom from the DFT code's built-in PBE atom."}, "check_against_measurements": "This reaction counts as unchecked, as the check had too few cases like it. On 30 measured transition metals' bond enthalpies (nearly all to F, Cl or methyl, and none of them to Zr or Hf), ωB97M-V is off by a mean of 18 kJ/mol (4.8%), and passes the marks that were set beforehand.", "check_of_the_search": "Of 139 random reactions that were searched again, with 2.5 times the effort and other random starts, 0 of 263 species and 2 of 32 saddles came out over 4 kJ/mol lower. The largest fall in a barrier was 41 kJ/mol (13%). The reaction enthalpies moved by a mean of 0.1 kJ/mol (0.04%). That leaves out 1 whose repeat hadn't ended.", "doubts": ["Some of these results are doubtful; see the notes after them."], "products_less_reactants": {"enthalpy_at_298_K_kJ_per_mol": {"ωB97M-V": 183.3, "PBE0-D3(BJ)": 172.3, "r²SCAN-D4": 200.6, "ωB97M(2)": 183.6}, "agreement": "The 4 values agree on its sign. They span 28 kJ/mol, or 15% of ωB97M-V's.", "its_parts_kJ_per_mol": {"ωB97M-V electronic energy": 196.0, "spin–orbit shift": 0.0, "PBE0-D3(BJ) zero-point energy": -15.3, "heating to 298 K": 2.6}, "PBE0-D3(BJ)_entropy_at_298_K_J_per_mol_K": 257, "ωB97M-V_Gibbs_energy_at_1_bar_kJ_per_mol": {"298 K": 107, "500 K": 56, "700 K": 6}, "D3(BJ)_dispersion's_part_of_PBE0's_value_kJ_per_mol": 72.4}, "the_broken_bond_in_PBE0-D3(BJ)": {"ligand": "iPr-amd", "binds": "by 2 of its 2 possible donor atoms", "distances_Å": {"Fe–N": [2.11, 2.13]}, "sum_of_those_bonds'_orders": 0.66, "ligand's_intrinsic_charge_e": -0.58, "ligand's_Bader_charge_e": -0.61, "electronic_energy_to_part_the_unrelaxed_fragments_kJ_per_mol": 305, "their_relaxation_afterwards_kJ_per_mol": {"the rest": -88, "the ligand": -32}}, "ceilings_on_the_rate": {"method": "A rough ceiling, as no path was searched: the equilibrium constant, times the rate at which the two products would rejoin if every collision of hard spheres 5 Å across did so, and at most kT/h. A barrier to rejoining, a change of spin or the need to line up makes the real rate lower, perhaps by powers of ten. It's the forward rate alone, in the high-pressure limit, so a small molecule at a reactor's pressure can be far slower, and a surface far faster. The rates aren't checked against measurements, and an error of 10 kJ/mol changes one 8-fold at 300 °C. The methods share their entropies, whose error can be tenfold too, and isn't in the spread.", "200 °C": {"log10_of_the_rate_per_s": {"ωB97M-V": 2.7, "PBE0-D3(BJ)": 3.9, "r²SCAN-D4": 0.8, "ωB97M(2)": 2.7}, "spread_across_methods_in_powers_of_ten": 3.1, "in_ωB97M-V": {"set_by": "the products' parting", "ΔH_kJ_per_mol": 181, "log10_of_the_prefactor_of_exp(−ΔH/RT)_per_s": 22.7}}, "300 °C": {"log10_of_the_rate_per_s": {"ωB97M-V": 6.1, "PBE0-D3(BJ)": 7.1, "r²SCAN-D4": 4.5, "ωB97M(2)": 6.1}, "spread_across_methods_in_powers_of_ten": 2.6, "in_ωB97M-V": {"set_by": "the products' parting", "ΔH_kJ_per_mol": 180, "log10_of_the_prefactor_of_exp(−ΔH/RT)_per_s": 22.6}}, "400 °C": {"log10_of_the_rate_per_s": {"ωB97M-V": 8.5, "PBE0-D3(BJ)": 9.4, "r²SCAN-D4": 7.2, "ωB97M(2)": 8.5}, "spread_across_methods_in_powers_of_ten": 2.2, "in_ωB97M-V": {"set_by": "the products' parting", "ΔH_kJ_per_mol": 179, "log10_of_the_prefactor_of_exp(−ΔH/RT)_per_s": 22.4}}}, "species": [{"species": "Fe(iPr-amd)3", "name": "tris(N,N'-diisopropylacetamidinato)iron", "formula": "C24H51FeN6", "spin": "sextet", "⟨S²⟩_in_ωB97M-V": 8.757, "spins_tried": ["doublet", "quartet", "sextet"], "electronic_energies_of_other_low_spins_over_this_one_kJ_per_mol": {"doublet": {"ωB97M-V": 16.3, "PBE0-D3(BJ)": 44.1, "r²SCAN-D4": 14.6, "ωB97M(2)": -45.3}, "quartet": {"ωB97M-V": 46.5, "PBE0-D3(BJ)": 56.6, "r²SCAN-D4": 51.8, "ωB97M(2)": 24.0}}, "starts_relaxed": {"by the learned potential": 190, "by DFT, until clearly higher": 6}, "in_PBE0-D3(BJ)": {"bonds_to_the_centre": [{"ligand": "iPr-amd", "count": 1, "binds": "by 2 of its 2 possible donor atoms", "distances_Å": {"Fe–N": [2.088, 2.132]}, "sum_of_those_bonds'_orders": 0.67, "ligand's_intrinsic_charge_e": -0.56}, {"ligand": "iPr-amd", "count": 1, "binds": "by 2 of its 2 possible donor atoms", "distances_Å": {"Fe–N": [2.092, 2.122]}, "sum_of_those_bonds'_orders": 0.67, "ligand's_intrinsic_charge_e": -0.56}, {"ligand": "iPr-amd", "count": 1, "binds": "by 2 of its 2 possible donor atoms", "distances_Å": {"Fe–N": [2.11, 2.13]}, "sum_of_those_bonds'_orders": 0.66, "ligand's_intrinsic_charge_e": -0.58}], "angles_degrees": {"N–Fe–N": [63, 94, 97, 98, 99, 100, 101, 109, 153, 161, 162]}, "centre's_charge_e": {"intrinsic": 1.71, "Bader": 1.8}, "centre's_intrinsic_spin_population": 4.22, "dipole_moment_D": 0.16, "highest_filled_level_eV": -5.18, "orbital_gap_eV": 3.58, "zero_point_energy_kJ_per_mol": 1927.7, "entropy_at_298_K_J_per_mol_K": 973, "strongest_harmonic_infrared_bands_[cm⁻¹,km/mol]": [[1252, 290], [1545, 240], [1572, 361], [1579, 869], [3130, 360]], "atoms_Å": "Fe 0.000 0.000 0.000; C -3.615 -2.356 0.825; C -3.252 -0.956 0.339; C -3.370 -0.871 -1.172; N -1.920 -0.560 0.738; C -1.648 -0.038 1.922; C -2.619 0.023 3.063; N -0.422 0.449 1.995; C 0.180 0.951 3.204; C 0.680 2.373 2.988; C 1.314 0.040 3.657; H -2.943 -3.096 0.388; H -3.534 -2.436 1.910; H -4.638 -2.612 0.539; H -3.987 -0.254 0.760; H -4.376 -1.144 -1.498; H -3.150 0.139 -1.518; H -2.657 -1.546 -1.646; H -2.299 -0.647 3.864; H -3.620 -0.269 2.759; H -2.663 1.032 3.477; H -0.564 0.979 4.008; H -0.148 3.051 2.778; H 1.212 2.741 3.868; H 1.360 2.399 2.135; H 1.796 0.433 4.556; H 0.939 -0.960 3.875; H 2.061 -0.041 2.867; C 2.824 2.103 -0.987; C 3.272 0.871 -0.222; C 4.062 1.271 1.020; N 2.119 0.060 0.095; C 2.182 -1.250 0.270; C 3.460 -2.031 0.365; N 0.990 -1.812 0.335; C 0.761 -3.200 0.651; C -0.077 -3.854 -0.438; C 0.087 -3.336 2.010; H 2.148 2.702 -0.376; H 2.286 1.819 -1.892; H 3.681 2.720 -1.264; H 3.948 0.309 -0.883; H 3.445 1.879 1.683; H 4.945 1.855 0.746; H 4.393 0.397 1.584; H 4.326 -1.419 0.127; H 3.587 -2.419 1.378; H 3.440 -2.884 -0.314; H 1.718 -3.734 0.700; H -0.999 -3.289 -0.581; H -0.337 -4.881 -0.171; H 0.457 -3.872 -1.388; H -0.856 -2.787 2.012; H -0.117 -4.384 2.243; H 0.721 -2.925 2.797; C -0.357 4.113 -0.405; C -1.365 3.014 -0.720; C -2.397 2.894 0.392; N -0.707 1.748 -0.947; C -0.563 1.228 -2.155; C -0.966 1.960 -3.402; N -0.060 0.007 -2.129; C 0.354 -0.719 -3.307; C 1.693 -1.401 -3.068; C -0.700 -1.729 -3.742; H 0.357 4.233 -1.221; H -0.860 5.069 -0.242; H 0.202 3.863 0.498; H -1.905 3.315 -1.626; H -2.906 3.848 0.548; H -3.143 2.137 0.149; H -1.913 2.602 1.324; H -0.681 1.426 -4.304; H -2.051 2.085 -3.419; H -0.522 2.956 -3.429; H 0.505 -0.019 -4.138; H 2.456 -0.670 -2.800; H 1.611 -2.118 -2.252; H 2.017 -1.930 -3.967; H -0.874 -2.458 -2.949; H -1.648 -1.234 -3.960; H -0.379 -2.268 -4.637"}}, {"species": "Fe(iPr-amd)2", "name": "bis(N,N'-diisopropylacetamidinato)iron", "formula": "C16H34FeN4", "spin": "quintet", "⟨S²⟩_in_ωB97M-V": 6.017, "spins_tried": ["singlet", "triplet", "quintet"], "electronic_energies_of_other_low_spins_over_this_one_kJ_per_mol": {"triplet": {"ωB97M-V": 45.3, "PBE0-D3(BJ)": 59.5, "r²SCAN-D4": 41.4, "ωB97M(2)": 22.2}}, "starts_relaxed": {"by the learned potential": 70, "by DFT, until clearly higher": 5}, "in_PBE0-D3(BJ)": {"bonds_to_the_centre": [{"ligand": "iPr-amd", "count": 2, "binds": "by 2 of its 2 possible donor atoms", "distances_Å": {"Fe–N": [2.032, 2.037]}, "sum_of_those_bonds'_orders": 0.7, "ligand's_intrinsic_charge_e": -0.6}], "angles_degrees": {"N–Fe–N": [66, 130, 140]}, "centre's_charge_e": {"intrinsic": 1.2, "Bader": 1.3}, "centre's_intrinsic_spin_population": 3.67, "dipole_moment_D": 0.05, "highest_filled_level_eV": -4.99, "orbital_gap_eV": 4.72, "zero_point_energy_kJ_per_mol": 1279.6, "entropy_at_298_K_J_per_mol_K": 762, "strongest_harmonic_infrared_bands_[cm⁻¹,km/mol]": [[1460, 202], [1541, 190], [1565, 1090], [3039, 186], [3119, 392]], "atoms_Å": "Fe 0.000 0.000 0.000; C 1.042 0.381 -3.492; C 1.595 1.414 -2.524; C 3.087 1.200 -2.296; N 0.859 1.323 -1.289; C 0.757 2.294 -0.393; C 1.227 3.702 -0.604; N 0.191 1.885 0.734; C -0.200 2.766 1.804; C -0.040 2.034 3.126; C -1.638 3.241 1.620; H 1.153 -0.622 -3.071; H 1.569 0.414 -4.447; H -0.020 0.553 -3.671; H 1.455 2.403 -2.982; H 3.644 1.245 -3.235; H 3.493 1.954 -1.620; H 3.254 0.219 -1.843; H 2.007 3.948 0.119; H 1.625 3.852 -1.604; H 0.406 4.404 -0.447; H 0.452 3.650 1.827; H -0.337 2.665 3.966; H -0.663 1.137 3.132; H 0.996 1.722 3.271; H -2.310 2.379 1.600; H -1.947 3.902 2.432; H -1.757 3.777 0.676; C -2.973 -0.718 -2.017; C -2.764 -1.617 -0.810; C -3.797 -1.322 0.272; N -1.424 -1.421 -0.320; C -0.749 -2.292 0.417; C -1.194 -3.696 0.698; N 0.379 -1.785 0.894; C 1.385 -2.558 1.576; C 2.411 -3.105 0.589; C 2.055 -1.682 2.621; H -3.979 -0.835 -2.426; H -2.837 0.328 -1.732; H -2.248 -0.950 -2.799; H -2.902 -2.655 -1.144; H -3.665 -1.982 1.131; H -3.682 -0.293 0.620; H -4.815 -1.448 -0.104; H -0.428 -4.407 0.384; H -1.343 -3.833 1.771; H -2.122 -3.938 0.188; H 0.922 -3.409 2.095; H 3.184 -3.686 1.098; H 2.892 -2.277 0.062; H 1.937 -3.744 -0.159; H 2.511 -0.813 2.139; H 1.324 -1.317 3.344; H 2.835 -2.229 3.155"}}, {"species": "iPr-amd", "name": "the neutral radical of the N,N'-diisopropylacetamidinato ligand", "formula": "C8H17N2", "smiles": "CC([N]C(C)C)=NC(C)C", "spin": "doublet", "⟨S²⟩_in_ωB97M-V": 0.785}], "notes_on_the_results": {"doubts": ["The methods disagree on the spin of Fe(iPr-amd)3: the doublet is lower in ωB97M(2). Every value is for the sextet."]}, "run_times": ["search over shapes, conformers and spins, with the learned potential OrbMol-v2, 3 runs (27 to 82 atoms): 97 to 4,735 s each on 4 vCPUs (AMD EPYC, Intel Xeon).", "PBE0-D3(BJ) relaxations and vibrations, in the DFT code (82 atoms): 822 s on one H200.", "single points in four functionals, with PBE0's charges and bond orders, in the DFT code, 3 runs (82 atoms): 105 to 164 s each on one H200.", "PBE0-D3(BJ) relaxations and vibrations, in the DFT code (55 atoms): 5,247 s on 32 vCPUs (AMD EPYC).", "single points in four functionals, with PBE0's charges and bond orders, in the DFT code, 2 runs (55 atoms): 834 to 886 s each on 32 vCPUs (AMD EPYC).", "PBE0-D3(BJ) relaxations and vibrations, in the DFT code (27 atoms): 157 s on 8 vCPUs (AMD EPYC).", "single points in four functionals, with PBE0's charges and bond orders, in the DFT code (27 atoms): 99 s on 8 vCPUs (AMD EPYC).", "PBE0-D3(BJ) single points of the two unrelaxed fragments, in the DFT code (55 atoms): 92 s on 32 vCPUs (AMD EPYC)."]}